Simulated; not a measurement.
{"formula": "Tm2MgGe2", "space_group": "P4/mbm", "property": "band gap", "method": {"name": "HSE06, without phonons or spin–orbit coupling", "program": "our DFT code", "known_error": "In our tests HSE06 closed several narrow gaps, of up to 0.3 eV, and an optical one of 0.75 eV. A zero can also be false where the real crystal has a lower symmetry."}, "notes": ["The remaining notes are on the crystal's structure and ground state.", "Tm is calculated as trivalent, with its 4f electrons held in the core, so their moment and levels are left out. Its PAW file is pslibrary's, regenerated with an added f projector that was set by agreement with VASP."], "values": {"band_gap_eV": 0.0}, "structure": {"cell": {"a": 7.152, "c": 4.169}, "sites": [["Tm", "4g", 0.1774, 0.6774, 0], ["Mg", "2b", 0, 0, 0.5], ["Ge", "4h", 0.376, 0.876, 0.5]], "relaxed_in": "r²SCAN", "starting_structure": "a calculated one from the Materials Project"}, "ground_state": {"method": "r²SCAN", "program": "our DFT code", "energy_above_hull_meV_per_atom": 0, "band_gap_eV": 0.0, "magnetic_order_without_4f_moments": "none"}, "run_times": {"this_property": ["Our DFT code, HSE06 single point with band energies (10 atoms, 64 k-points, bands at 5 k-points): 97 s on 16 vCPUs (AMD EPYC)."]}}